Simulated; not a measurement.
{"material": "amorphous SiO₂/largely crystalline HfO₂ with an oxide layer of 75% Sc and 25% Ti", "family": "dipole layers between amorphous silica and largely crystalline hafnia", "design": {"dopant": "Ti", "codopant": "Sc", "share": 75}, "added_cations_1e14_per_cm2": {"Sc": 5.44, "Ti": 1.81}, "method": "Learned potentials made this structure. NEP89 quenched the two films, and PET-MAD relaxed them, and then, with every mass set to 25 u, melted the middle of the stack at 5000 K, held it at 3200 K for 4.5 ps, cooled it to 1400 K in 9 ps and then to 100 K, and relaxed it. r²SCAN at 500 eV (PAW, Γ point, dipole correction) then relaxed it for up to 12 steps, towards 0.12 eV/Å. Atoms tagged 0 stayed where the potentials put them, and those tagged 2 moved as one body. The undoped stacks' and crystalline oxides' values were calculated beforehand in the DFT code, with the same PAW files. A threshold shift is the vacuum step of a blank, which is the same stack with a layer of HfO₂, less this stack's.", "check_against_measurements": "This method missed its check: for six elements, differences between mean shifts were 0.32 V off, where 0.25 was allowed and predicting no change gives 0.44. That supports a large change's direction, and not its size. The other quantities are unchecked. Measured with Sc alone, in other stacks: −0.05 V for a whole film of its oxide, with fixed charge taken out (Adachi et al., ECS Transactions 11(4), 157, 2007). Measured with Ti alone, in other stacks: about +0.25 V for 1 nm of its oxide (Maeng et al., Applied Physics Letters 96, 082905, 2010).", "limits": "There is no silicon channel, gate metal or fixed charge, and the layer was put at the interface by hand. The potentials have no explicit long-range electrostatics. PET-MAD's energies favour large dipoles more than r²SCAN's do, so it probably exaggerates differences between layers. The slab's free faces can set its gap. The melt's height is fixed by an assumed volume for each oxide, which the added thickness mostly repeats.", "note": "This is one small glass. Its step scatters from glass to glass by 0.6 to 1.2 V, depending on the layer, so only the mean of many is a prediction. A state's shares are as the DFT code divides it among the atoms, and another division would give other shares.", "zero_of_the_shifts": "The blank only adds HfO₂ to HfO₂, which should shift nothing, yet its vacuum step lies 0.26 ± 0.05 V from that of the stack with no layer, for an unknown cause. So the zero of these shifts is unsure by about that much, and those from the blank were mostly more negative than the measured ones. This layer's mean shift is negative from the blank and positive from the stack with no layer, so the calculation doesn't show which way it moves a threshold.", "threshold_shift_of_all_cells_V": {"mean": -0.134, "standard_error": 0.06, "cells": 128, "mean_from_the_stack_with_no_layer": 0.131}, "r2SCAN": {"vacuum_step_hafnia_less_silica_eV": -1.92, "slab_gap_eV": 3.803, "highest_filled_state_shares": {"O": 0.95, "Si": 0.02, "Hf": 0.01, "Sc": 0.01, "Ti": 0.0}, "lowest_empty_state_shares": {"O": 0.19, "Si": 0.0, "Hf": 0.06, "Sc": 0.01, "Ti": 0.74}, "threshold_shift_V": -0.008, "largest_force_left_eV_per_angstrom": 0.195, "dopants": {"Sc": {"effective_coordination_number": 3.84, "oxygen_bond_angstrom": 1.999, "share_of_its_oxygens_on_Si": 0.41, "share_of_its_oxygens_on_Hf": 0.55}, "Ti": {"effective_coordination_number": 4.28, "oxygen_bond_angstrom": 1.884, "share_of_its_oxygens_on_Si": 0.1, "share_of_its_oxygens_on_Hf": 0.7}}, "Si_O_Si_bridges": 42, "oxygens_on_one_Si": 12, "O_O_bonds": 0}, "structure_from_the_learned_potentials": {"cell_angstrom": [10.5, 10.5, 29.0], "elements": "O O O O Si O O Si Si Si O O Si O O O O Si Si O O O O O Si Si O Si O O O O O Si Si Si O Si Si Si Si O O O O O O Si O O O O O O O O O O Si Si Si O O Si O O Si O O O Si O O O O O Hf O O Hf O O O O Hf O O O O O O O Hf O Hf O Hf O O Hf O O Hf Hf Hf Hf O Hf Hf O O Hf O O Hf O O O O O O Hf Hf O Hf O O O O O Hf Hf Hf O O Hf O Hf O O Hf O O O O Sc O Sc O O O O O O O Ti O O Sc Sc Sc O O Sc Ti", "tags": "101101000001100010010001011001010111111110001101100101011110111010010001211112222122122111112211122211121112211212122121211121121212222212211222111111111111111111111", "positions_angstrom": [[2.258, 5.555, 10.538], [8.428, 9.501, 7.542], [1.282, 2.684, 9.665], [3.133, 5.378, 13.035], [6.46, 1.243, 6.066], [9.018, 8.584, 12.144], [7.334, 5.438, 5.783], [0.918, 10.482, 6.58], [5.293, 10.36, 8.311], [8.407, 6.592, 6.241], [3.147, 2.494, 6.149], [9.137, 3.851, 16.032], [7.964, 9.265, 11.119], [2.041, 4.934, 6.119], [6.105, 4.55, 8.033], [6.341, 0.931, 7.658], [5.275, 0.072, 9.897], [0.314, 2.493, 8.393], [7.405, 8.448, 8.238], [1.781, 9.676, 13.105], [0.814, 1.424, 7.303], [8.409, 8.034, 5.411], [5.873, 8.886, 7.849], [4.712, 5.64, 9.789], [0.693, 5.272, 6.987], [5.46, 0.084, 11.508], [5.915, 1.534, 12.099], [3.574, 0.929, 6.194], [9.287, 2.164, 8.786], [5.153, 3.122, 10.272], [3.861, 0.274, 7.67], [4.088, 10.18, 12.196], [2.281, 0.068, 5.682], [1.35, 7.907, 8.678], [4.001, 6.822, 12.964], [9.941, 2.406, 16.045], [0.523, 2.698, 14.867], [1.799, 5.266, 12.049], [8.827, 1.741, 10.299], [6.63, 5.387, 13.551], [2.788, 0.434, 12.778], [7.872, 6.982, 7.733], [10.147, 10.115, 5.632], [5.003, 0.852, 5.396], [6.573, 9.5, 11.905], [0.653, 8.175, 10.108], [0.218, 3.897, 7.652], [6.298, 2.945, 11.435], [2.085, 1.283, 11.596], [9.927, 5.966, 6.216], [1.153, 6.205, 8.214], [2.977, 7.701, 8.992], [7.592, 0.254, 5.406], [3.185, 1.435, 13.95], [3.555, 4.084, 8.16], [7.685, 2.806, 10.647], [3.715, 7.447, 11.49], [6.492, 4.149, 12.491], [1.044, 2.427, 11.239], [6.264, 4.364, 6.401], [3.457, 6.596, 10.105], [8.409, 0.205, 10.487], [0.625, 6.261, 12.532], [4.898, 4.13, 9.073], [10.009, 1.96, 11.404], [6.743, 2.852, 5.951], [3.355, 4.049, 6.534], [1.179, 3.76, 12.186], [0.94, 9.397, 7.784], [4.732, 4.597, 5.846], [8.635, 9.6, 5.933], [7.627, 8.364, 9.828], [4.342, 9.368, 21.789], [7.49, 9.142, 14.442], [0.395, 0.646, 19.528], [2.93, 7.516, 19.875], [9.324, 4.155, 18.284], [7.111, 0.622, 23.548], [1.813, 9.366, 21.582], [0.571, 2.369, 23.171], [7.111, 7.624, 23.56], [8.218, 7.678, 19.856], [7.111, 4.117, 23.555], [4.668, 4.122, 23.597], [1.597, 9.397, 19.434], [4.668, 7.616, 23.6], [4.346, 2.371, 21.784], [0.442, 7.655, 19.654], [8.181, 0.522, 19.949], [8.144, 4.203, 19.98], [0.37, 4.031, 19.632], [2.905, 0.713, 19.984], [5.816, 2.369, 23.177], [9.59, 9.368, 21.791], [4.072, 4.002, 18.084], [5.282, 5.694, 17.82], [6.693, 2.364, 19.503], [4.669, 0.621, 23.6], [7.062, 5.877, 21.599], [5.815, 9.368, 23.18], [7.9, 5.752, 18.004], [0.156, 2.45, 17.581], [9.342, 0.565, 18.153], [0.566, 5.869, 23.173], [1.578, 2.31, 19.452], [1.781, 8.953, 15.111], [3.292, 9.482, 18.271], [3.228, 7.619, 22.068], [5.81, 5.87, 23.18], [0.856, 5.602, 15.206], [8.17, 2.384, 18.192], [8.475, 7.62, 22.082], [2.915, 4.01, 19.83], [7.061, 9.37, 21.595], [6.613, 5.809, 19.561], [4.345, 5.871, 21.78], [9.923, 4.123, 23.602], [2.521, 7.727, 16.532], [1.864, 7.622, 23.546], [5.597, 4.118, 19.774], [9.591, 5.872, 21.787], [1.457, 5.868, 19.467], [6.813, 9.346, 19.586], [5.608, 0.468, 19.5], [3.231, 4.12, 22.065], [5.042, 0.185, 16.68], [8.188, 6.01, 13.685], [1.818, 2.371, 21.582], [2.774, 5.763, 17.926], [1.864, 4.116, 23.54], [3.978, 7.534, 18.016], [3.233, 0.619, 22.066], [8.479, 4.121, 22.08], [9.924, 0.62, 23.6], [9.594, 2.373, 21.788], [0.57, 9.366, 23.172], [10.457, 5.886, 17.972], [8.481, 0.62, 22.077], [1.864, 0.617, 23.536], [7.822, 9.551, 17.823], [9.417, 7.602, 18.156], [1.815, 5.875, 21.587], [9.922, 7.617, 23.604], [7.066, 2.375, 21.593], [10.494, 9.312, 17.865], [6.707, 6.258, 16.418], [6.215, 4.988, 15.043], [10.106, 4.659, 14.301], [8.505, 7.422, 16.152], [2.847, 2.092, 17.833], [1.819, 0.175, 15.92], [3.354, 3.967, 16.115], [9.17, 1.004, 16.121], [5.594, 6.561, 13.074], [5.548, 7.927, 16.589], [8.702, 7.901, 14.335], [5.318, 2.413, 18.002], [10.476, 8.358, 14.415], [6.574, 9.546, 16.149], [2.677, 5.82, 15.632], [0.491, 8.246, 12.066], [5.632, 7.71, 19.419], [3.309, 7.582, 14.203], [2.421, 2.081, 15.599], [4.227, 0.717, 18.17]]}, "structure_after_r2SCAN": {"cell_angstrom": [10.5, 10.5, 29.0], "elements": "O O O O Si O O Si Si Si O O Si O O O O Si Si O O O O O Si Si O Si O O O O O Si Si Si O Si Si Si Si O O O O O O Si O O O O O O O O O O Si Si Si O O Si O O Si O O O Si O O O O O Hf O O Hf O O O O Hf O O O O O O O Hf O Hf O Hf O O Hf O O Hf Hf Hf Hf O Hf Hf O O Hf O O Hf O O O O O O Hf Hf O Hf O O O O O Hf Hf Hf O O Hf O Hf O O Hf O O O O Sc O Sc O O O O O O O Ti O O Sc Sc Sc O O Sc Ti", "tags": "101101000001100010010001011001010111111110001101100101011110111010010001211112222122122111112211122211121112211212122121211121121212222212211222111111111111111111111", "positions_angstrom": [[2.333, 5.457, 10.661], [8.428, 9.501, 7.542], [1.264, 2.599, 9.698], [2.906, 5.544, 13.323], [6.46, 1.243, 6.066], [8.797, 8.428, 12.18], [7.334, 5.438, 5.783], [0.918, 10.482, 6.58], [5.293, 10.36, 8.311], [8.407, 6.592, 6.241], [3.147, 2.494, 6.149], [8.586, 3.023, 16.051], [7.856, 9.247, 11.174], [2.041, 4.934, 6.119], [6.105, 4.55, 8.033], [6.341, 0.931, 7.658], [5.258, 0.051, 9.886], [0.314, 2.493, 8.393], [7.405, 8.448, 8.238], [1.504, 9.263, 13.014], [0.814, 1.424, 7.303], [8.409, 8.034, 5.411], [5.873, 8.886, 7.849], [4.738, 5.616, 9.813], [0.693, 5.272, 6.987], [5.242, -0.022, 11.495], [5.585, 1.439, 12.128], [3.574, 0.929, 6.194], [9.287, 2.164, 8.786], [4.946, 3.004, 10.186], [3.861, 0.274, 7.67], [3.798, 10.033, 11.974], [2.281, 0.068, 5.682], [1.331, 7.887, 8.675], [3.986, 6.875, 13.101], [9.423, 1.587, 16.058], [-0.002, 1.914, 14.884], [1.732, 5.201, 12.134], [8.76, 1.711, 10.279], [6.44, 5.033, 13.504], [2.46, 0.064, 12.7], [7.872, 6.982, 7.733], [10.147, 10.115, 5.632], [5.003, 0.852, 5.396], [6.441, 9.504, 11.935], [0.493, 8.12, 10.016], [0.218, 3.897, 7.652], [6.067, 2.735, 11.328], [1.623, 0.99, 11.666], [9.927, 5.966, 6.216], [1.153, 6.205, 8.214], [2.934, 7.668, 9.112], [7.592, 0.254, 5.406], [2.834, 0.912, 13.989], [3.555, 4.084, 8.16], [7.405, 2.515, 10.494], [3.783, 7.345, 11.566], [6.31, 3.975, 12.304], [0.942, 2.373, 11.268], [6.264, 4.364, 6.401], [3.468, 6.54, 10.184], [8.538, 0.15, 10.642], [0.488, 6.145, 12.414], [4.898, 4.13, 9.073], [9.813, 2.291, 11.41], [6.743, 2.852, 5.951], [3.355, 4.049, 6.534], [1.376, 3.606, 12.246], [0.94, 9.397, 7.784], [4.732, 4.597, 5.846], [8.635, 9.6, 5.933], [7.55, 8.412, 9.832], [3.664, 8.511, 21.779], [7.217, 8.434, 14.576], [-0.256, -0.172, 19.516], [2.309, 6.658, 19.859], [8.726, 3.306, 18.31], [6.433, -0.235, 23.538], [1.135, 8.51, 21.572], [-0.107, 1.512, 23.161], [6.433, 6.768, 23.55], [7.58, 6.845, 19.853], [6.433, 3.26, 23.545], [3.99, 3.266, 23.587], [0.954, 8.554, 19.43], [3.99, 6.76, 23.59], [3.668, 1.514, 21.774], [-0.167, 6.783, 19.681], [7.519, -0.322, 19.94], [7.486, 3.338, 19.968], [-0.273, 3.182, 19.68], [2.25, -0.145, 19.954], [5.138, 1.512, 23.167], [8.912, 8.511, 21.782], [3.498, 3.187, 18.128], [4.733, 4.862, 17.765], [6.077, 1.496, 19.484], [3.991, -0.236, 23.59], [6.384, 5.02, 21.589], [5.137, 8.511, 23.17], [7.353, 4.939, 18.034], [-0.41, 1.669, 17.598], [8.71, -0.3, 18.127], [-0.112, 5.012, 23.163], [0.933, 1.475, 19.445], [1.67, 8.41, 14.992], [2.628, 8.594, 18.238], [2.55, 6.762, 22.058], [5.132, 5.013, 23.17], [0.375, 4.796, 15.012], [7.567, 1.535, 18.184], [7.797, 6.764, 22.072], [2.272, 3.216, 19.836], [6.383, 8.513, 21.585], [5.995, 4.971, 19.546], [3.667, 5.014, 21.77], [9.245, 3.266, 23.592], [2.298, 6.86, 16.199], [1.186, 6.765, 23.536], [4.958, 3.284, 19.754], [8.913, 5.016, 21.777], [0.876, 5.009, 19.459], [6.184, 8.497, 19.546], [4.948, -0.411, 19.458], [2.553, 3.263, 22.055], [4.369, -0.61, 16.654], [8.037, 5.467, 13.683], [1.14, 1.514, 21.572], [2.186, 4.968, 17.883], [1.186, 3.259, 23.53], [3.408, 6.7, 17.982], [2.555, -0.238, 22.056], [7.801, 3.264, 22.07], [9.246, -0.236, 23.59], [8.916, 1.516, 21.778], [-0.108, 8.51, 23.162], [9.901, 5.008, 17.975], [7.803, -0.237, 22.067], [1.186, -0.24, 23.526], [7.168, 8.779, 17.771], [8.857, 6.724, 18.198], [1.137, 5.018, 21.577], [9.244, 6.76, 23.594], [6.388, 1.518, 21.584], [9.89, 8.462, 17.913], [6.233, 5.526, 16.444], [5.966, 4.409, 14.902], [9.497, 3.846, 14.362], [8.141, 6.58, 16.206], [2.25, 1.361, 17.861], [1.494, -0.516, 16.018], [2.907, 3.176, 16.108], [8.662, 0.186, 16.121], [5.512, 6.334, 13.224], [5.095, 7.163, 16.693], [8.529, 7.285, 14.506], [4.705, 1.568, 18.007], [10.261, 7.847, 14.571], [5.918, 8.806, 16.037], [2.177, 4.944, 15.568], [0.203, 8.037, 11.927], [5.002, 6.85, 19.43], [3.596, 7.986, 14.17], [1.937, 1.384, 15.615], [3.564, -0.11, 18.142]]}, "run_times": ["melt and quench of 2 cells with the learned potential PET-MAD, 64 runs (165 atoms): 2,443 to 5,454 s each on 4 vCPUs (AMD EPYC, Intel Xeon).", "r²SCAN relaxation, 128 runs (165 atoms): 82 to 1,142 s each on 16 vCPUs (AMD EPYC, Intel Xeon).", "HSE06 single point, 4 runs (165 atoms): 401 to 666 s each on 16 vCPUs (AMD EPYC)."]}